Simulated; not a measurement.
{"formula": "Zr3Pd12In", "space_group": "P4/mmm", "property": "optical response and colour of a metal", "method": {"name": "r²SCAN", "program": "dft", "known_error": "In our tests on 21 metals, its reflectance near 633 nm missed the measured one by 4 percentage points in the median, but by 19 to 28 in copper, TiN and AuAl₂, and in an earlier test by 38 in VN."}, "notes": ["The spectrum is that of independent particles, without local fields or spin–orbit coupling. The free electrons' damping isn't calculated, but taken as 0.1 eV. The transitions between bands are smeared by 0.1 eV, and their lifetimes, which would smooth peaks and dips, are left out.", "A reflectance is a flat surface's at normal incidence, and the colour is that of its mirror reflection in daylight. They and ε are means over polarisations. The film is free-standing and has that mean ε, and the sunlight is AM1.5G. The sphere is far smaller than the wavelength, and a value for a range is a mean over photon energy.", "The lowest plasmon is taken as the first energy at which ε₁ rises through zero with an ε₂ under 2, or under 5 if that zero is sharp. The strongest peak of energy loss can lie far higher. Over 8 eV ε₁ often grazes zero, so the plasmon can be many eV wide, and another zero could have counted. Its energy hasn't been tested against measurement."], "values": {"unscreened_plasma_energy_of_free_electrons_eV": 2.61, "least_unscreened_plasma_energy_over_polarisations_eV": 2.09, "polarisation_of_plasmon_and_onset": "across c", "lowest_plasmon_eV": 9.3, "interband_onset_eV": null, "reflectance_percent": {"450 nm": 66, "550 nm": 64, "633 nm": 61, "650 nm": 60}, "permittivity_at_633_nm": {"ε1": 21, "ε2": 43}, "interband_ε2": {"0.5 eV": 20, "0.75 eV": 16, "1 eV": 16, "1.25 eV": 22, "1.5 eV": 28, "2 eV": 44, "3 eV": 16, "5 eV": 8.2}, "colour_CIELAB": {"L*": 84, "a*": -1, "b*": -1, "C*": 2}, "sunlight_absorbed_by_an_opaque_piece_percent": 43, "daylight_through_a_10_nm_film_percent": 9, "width_of_hyperbolic_range_eV": 0.0, "absorption_of_a_small_sphere_in_water_um2_per_um3": {"400 to 700 nm": 8.9, "700 to 1350 nm": 2.2}, "mean_interband_ε2_from_800_to_2500_nm": 20}, "structure": {"cell": {"a": 3.999, "c": 15.989}, "sites": [["Zr", "1a", 0, 0, 0], ["Zr", "2g", 0, 0, 0.2533], ["Pd", "1c", 0.5, 0.5, 0], ["Pd", "1d", 0.5, 0.5, 0.5], ["Pd", "2h", 0.5, 0.5, 0.2484], ["Pd", "4i", 0, 0.5, 0.1242], ["Pd", "4i", 0, 0.5, 0.3725], ["In", "1b", 0, 0, 0.5]], "relaxed_in": "r²SCAN", "starting_structure": "a calculated one from the Alexandria database"}, "ground_state": {"method": "r²SCAN", "program": "dft", "energy_above_hull_meV_per_atom": 0, "magnetic_order": "none"}, "notes_on_the_results": {"notes": ["The free electrons' plasma energy is 2.61 eV (2.8 across c and 2.1 along c). The plasmon is given for light polarised across c, where the crystal conducts best. That polarisation's ε₁ first rises through zero at 0.52 eV, but with an ε₂ of 19 that is too damped to count as a plasmon. The lowest zero that is sharp, or has little loss, is the plasmon at 9.30 eV.", "Up to 8 eV, the mean ε₂ of the transitions between bands has a local peak of 45 at 2.1 eV. For light polarised across c, the ε₂ of the transitions between bands is already over 1 at 0.3 eV, the lowest energy that is looked at, so no onset is given. A clear window, in which it stays under 1 just above the plasmon, is looked for only where the plasmon lies under 5 eV.", "The absorption of a small sphere of it in water has no strong, clear peak between 0.5 and 5 eV, but rises to 65 μm² per μm³ by 5 eV. The sphere's plasmon needs ε₁ near −3.5 and a small ε₂.", "From 0.3 eV, the lowest energy that is looked at, to 0.51 eV, ε₁ is negative for one polarisation and positive for another, and that is the widest of several such stretches. But to count as hyperbolic it has to be larger in size than ε₂ in both, and no such range is 0.05 eV wide. Within that stretch it comes nearest at 0.45 eV, where ε is −10 + 25i across c and 15 + 38i along c."]}, "run_times": {"this_property": ["r²SCAN single point with independent-particle optics (16 atoms, 256 k-points, 128-point k-mesh for the optics, 285 bands, k·p interpolation between the k-points): 6.0 min on 4 vCPUs (Intel Xeon)."]}}